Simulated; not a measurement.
{"formula": "AgBiSn2S4", "space_group": "P2/m", "property": "orbital make-up of the electronic states", "method": {"name": "r²SCAN, with Löwdin's projections of the states", "program": "our DFT code", "known_error": "In our tests on 61 crystals, our DFT code and VASP agreed within 0.05 eV on a centre and 1 point on a share nine times in ten, but another choice of orbitals often changes a share by 10 to 60% of itself, and typically moves a centre by 0.1 eV, or by 0.3 for an early metal's d and 0.7 for a metal's p."}, "notes": ["Our DFT code projects the states on free atoms' orbitals, made orthogonal by Löwdin's method, and our own script averages over energy, so counts and shares are approximate.", "A shell's centre is the mean energy of the middle 80% of its filled states, over all its element's atoms, and its marks are the means around their 10% and 90% points. Its count includes its share of the bonds, so a formally empty shell has one too.", "Energies are from the Fermi level, and states are counted down to −12 eV, or −17 for Bi 6s, Bi 6p, Sn 5s, Sn 5p and S 3p. A shell may have gaps between its marks, so its centre is a mean and needn't be a level. Weight in a distant band can pull a mark far out, and the centre too.", "Densities of states are of both spins, and are converged to about 5%, except beside narrow peaks and in dips. Those at the Fermi level are averaged over about 0.1 eV, so beside a steep edge they take in its tail.", "The rest of the states lies in shells that aren't named, such as most elements' outer s, or in no orbital, as between the atoms. Most metals' empty p shells aren't projected on, so their neighbours' counts and shares take in part of that weight.", "These states are calculated without spin–orbit coupling, which would split Bi 6p and Sn 5p.", "The remaining notes are on the crystal's structure and ground state.", "r²SCAN puts Cu's and Ag's filled d levels too high, so such a compound's gap is typically 0.6 to 1.1 eV too narrow, and can close."], "structure": {"cell": {"a": 6.94, "b": 4.085, "c": 6.969, "beta": 109.07}, "sites": [["Ag", "1a", 0, 0, 0], ["Bi", "1f", 0, 0.5, 0.5], ["Sn", "1e", 0.5, 0.5, 0], ["Sn", "1g", 0.5, 0, 0.5], ["S", "2m", 0.2417, 0, 0.7548], ["S", "2n", 0.2444, 0.5, 0.2461]], "relaxed_in": "r²SCAN", "starting_structure": "a calculated one from the Alexandria database"}, "values": {"filled_shells": {"Ag 4d": {"electrons_per_atom": 9.9, "centre_eV": -3.57, "lower_mark_eV": -4.6, "upper_mark_eV": -2.1}, "Bi 6s": {"electrons_per_atom": 1.9, "centre_eV": -11.21, "lower_mark_eV": -14.7, "upper_mark_eV": -4.7}, "Bi 6p": {"electrons_per_atom": 2.2, "centre_eV": null, "lower_mark_eV": null, "upper_mark_eV": -1.5}, "Sn 5s": {"electrons_per_atom": 1.9, "centre_eV": -5.97, "lower_mark_eV": -9.4, "upper_mark_eV": -0.8}, "Sn 5p": {"electrons_per_atom": 1.6, "centre_eV": null, "lower_mark_eV": null, "upper_mark_eV": -1.8}, "S 3p": {"electrons_per_atom": 4.7, "centre_eV": -3.6, "lower_mark_eV": -6.4, "upper_mark_eV": -1.3}}, "states_at_the_fermi_level_per_eV_per_atom": 0.064, "mean_states_per_eV_per_atom_in_ranges_from_the_fermi_level": {"−1.5 to 0 eV": 0.34, "−0.3 to 0 eV": 0.24, "0 to 0.3 eV": 0.036, "0 to 1.5 eV": 0.26}, "shares_at_the_fermi_level_percent": {"S 3p": 44, "Sn 5s": 18, "Bi 6p": 12, "Sn 5p": 11, "Ag 4d": 8, "the rest": 7}, "states_at_the_fermi_level_per_eV_per_atom_of_its_element": {"Ag 4d": 0.042, "Bi 6s": 0.002, "Bi 6p": 0.063, "Sn 5s": 0.045, "Sn 5p": 0.027, "S 3p": 0.056}}, "ground_state": {"method": "r²SCAN", "program": "our DFT code", "energy_above_hull_meV_per_atom": 86, "magnetic_order": "none"}, "notes_on_the_results": {"notes": ["Part of Bi 6p lies far down, among the s bands, which pull its lower mark down to −12.7 eV, and can pull its centre too, which comes out at −5.14 eV, so neither is given as a value.", "Part of Sn 5p lies far down, among the s bands, which pull its lower mark down to −13.7 eV, and can pull its centre too, which comes out at −5.33 eV, so neither is given as a value.", "Within 1.5 eV of the Fermi level the density of states, per eV and atom and averaged over about 0.1 eV, is highest (0.57) at −1.40 eV. Within 1.5 eV of the Fermi level it is lowest (0.032) at +0.10 eV.", "The remaining notes are on the crystal's structure and ground state.", "Spin–orbit coupling takes the ground state's density of states at the Fermi level from 0.06 to 0.09 per eV per atom."]}, "run_times": {"this_property": ["Our DFT code, r²SCAN single point with density of states (8 atoms, 324 k-points, 1,600-point k-mesh for the density of states): 30 s on 16 vCPUs (AMD EPYC)."]}}